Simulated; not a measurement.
{"step": "NH3* + Cl* → NH2* + HCl*", "face": "W(110)", "about": "Part of a network of reactions for the thermal atomic layer deposition of W on itself. The slab was cut from the crystal at rev-vdW-DF2's lattice (a = 3.172 Å), and is 6.7 Å thick, with its lowest 50% of atoms held. In rev-vdW-DF2's tests of this slab with Cl, CO and an adatom, a finer k-mesh than the energies' moved an energy of adsorption by up to 0.04 eV (2.1%), a wider cell (where the site was the same) by 0.010 eV (0.5%), and more held layers by 0.02 eV (0.8%), where the percentages are of those energies' mean size.", "method": "Plane-wave PAW DFT in our DFT code. rev-vdW-DF2 made the structures and vibrations, from starts that learned potentials proposed, and r²SCAN+rVV10, optB88-vdW and RPBE are single points on those structures. optB88-vdW is close kin to rev-vdW-DF2, so their agreement shows little, and RPBE has no dispersion, so it binds large fragments too weakly. A star marks what is adsorbed. Each fragment is alone in its cell on a clean face, where a film that grows is crowded and rough. Energies are electronic, with no zero-point energy unless they say so. The slab is W64, with its lowest 32 atoms held, in a cell of 1.14 nm² by 22.5 Å, with a dipole correction. Its k-mesh is 3×3 for structures and 3×3 for energies, which are extrapolated from a Gaussian smearing of 0.2 eV. Each energy had a search for lower electronic states. rev-vdW-DF2's also tested for a magnet, and the other methods have spin only where it found one. Wavenumbers are with the slab held still, so by the reduced mass the stretch of a bond to one of its atoms is too low, by up to about half where that atom is much the lighter. Reactants and products are each at their lowest found, and apart, from runs that aren't among those timed here. Atoms count as bonded within 1.22 times the sum of their covalent radii plus 0.1 Å, and hollows of different stacking aren't told apart.", "search": "The learned potential PET-MAD began 18 scans and 40 guesses with the bonds half made, and refined the lowest, which it also tried at 24 other places. Another learned potential climbed from 32 copies of the lowest tops. DFT tried 1 of the lowest paths, and a lower one may exist. Moves between sites and conformers are taken to be faster than the step. One calculator jumped between all these structures, which is the likely cause of any warning on its trajectory's energy.", "known_errors": ["Against 15 barriers of small molecules on Ru, Rh, Ir and NiAl, derived from measurements (three are those of functionals that match molecular beams, one of them RPBE), the mean absolute error was 0.41 eV (46% of the mean size) in rev-vdW-DF2, 0.50 (55%) in r²SCAN+rVV10, 0.35 (39%) in optB88-vdW and 0.16 (18%) in RPBE. On average rev-vdW-DF2 put the 7 from the gas 0.56 eV (77%) too low, the 5 splittings on the surface 0.29 eV (31%) too low and the 3 recombinations 0.28 eV (22%) too high. In rev-vdW-DF2, 29 differences between them of over 0.2 eV (0.87 on average) were 58% off, and 86% had the right sign. So rev-vdW-DF2 missed our pass mark (0.2 eV and 25%, with differences under 50% off and 85% right in sign). RPBE met it. Trends between faces are barely tested. No measured case had a halogen, a precursor or a large ligand, or was on Mo or a silicide.", "A random 162 steps were searched again on PET-MAD alone, about three times as hard and from another seed. In rev-vdW-DF2 its top was over 0.1 eV lower (about 14% of a typical barrier) in 24, and that much higher in 11. Only 10 of the lower ones were converged saddles that lead to the products, and those were at most 0.5 eV lower.", "As a test of the program alone, VASP made r²SCAN+rVV10 single points on the same structures for 1099 steps of smaller fragments without spin. Its barriers differed from our DFT code's by a mean 0.004 eV (0.6% of their mean size), and by at most 0.03."], "outcome": "On the lowest proposed path DFT couldn't converge this step's saddle, so the barrier is only an estimate, which may be too high or too low. The top is no stationary point: DFT relaxed it with its reacting coordinates held where PET-MAD's path was highest, and with springs on any other bond within the adsorbate that was about to part. ", "reaction_energy_eV": {"rev-vdW-DF2": 1.5, "r²SCAN+rVV10": 1.63, "optB88-vdW": 1.48, "RPBE": 1.46, "range": "0.17 eV, 11% of their mean size (0.15 eV without RPBE)", "signs": "agree"}, "in_rev-vdW-DF2": {"apart": {"NH3*": "N to 1 W", "Cl*": "Cl to 3 W", "HCl*": "Cl to 1 W", "NH2*": "N to 2 W"}, "at_the_top": {"bonds_to_the_slab_Å": {"N1–W(s)": [2.21, 2.31], "Cl5–W(s)": [2.78]}, "own_bonds_Å": {"N1–H3": 1.03, "N1–H4": 1.03, "H2–Cl5": 1.39}, "bader_charge_e": -0.57, "bader_charges_e": {"N1": -1.23, "H2": 0.33, "H3": 0.36, "H4": 0.36, "Cl5": -0.4}, "work_function_eV": {"clean": 5.02, "with_it": 4.5}, "d_band_centre_of_the_bonded_atoms_when_clean_eV": 0.0, "largest_move_of_a_slab_atom_Å": 0.1, "wavenumbers_cm-1": "69i 55 100 176 184 416 514 661 674 821 834 1487 1724 3304 3394"}}, "run_times": ["a search for a fragment's poses with the learned potential PET-MAD (68 atoms): 74 s on 16 vCPUs (Intel Xeon).", "a search for a step's saddles with the learned potential PET-MAD (69 atoms): 766 s on 16 vCPUs (AMD EPYC).", "rev-vdW-DF2 search for a saddle and its ends in our DFT code, with the learned potential PET-MAD choosing the steps, 2 runs (69 atoms): 1,569 to 4,436 s each on 16 vCPUs (AMD EPYC, Intel Xeon).", "rev-vdW-DF2 relaxation of a slab in our DFT code (64 atoms): 78 s on 16 vCPUs (Intel Xeon).", "rev-vdW-DF2 single point on a slab in our DFT code, with a search for lower electronic states, 3 runs (64 to 69 atoms): 35 to 338 s each on 16 vCPUs (AMD EPYC).", "r²SCAN+rVV10 single point on a slab in our DFT code, with a search for lower electronic states, 2 runs (64 to 69 atoms): 196 to 367 s each on 16 vCPUs (Intel Xeon).", "optB88-vdW single point on a slab in our DFT code, with a search for lower electronic states, 2 runs (64 to 69 atoms): 41 to 75 s each on 16 vCPUs (AMD EPYC).", "RPBE single point on a slab in our DFT code, with a search for lower electronic states, 2 runs (64 to 69 atoms): 36 to 117 s each on 16 vCPUs (AMD EPYC, Intel Xeon).", "searches for saddles and their ends with a learned potential, and not DFT (69 atoms): 24 s on one shared H100.", "rev-vdW-DF2 force constants of an adsorbate by finite differences in our DFT code (69 atoms): 3,796 s on 16 vCPUs (Intel Xeon)."]}